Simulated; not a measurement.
{"material": "amorphous SiO₂/largely crystalline HfO₂ with an oxide layer of 50% Pa and 50% Ta, at 3.6×10¹⁴ cations/cm²", "family": "thinner and thicker dipole layers between amorphous silica and largely crystalline hafnia", "design": {"dopant": "Ta", "codopant": "Pa", "share": 50, "cations": 4}, "added_cations_1e14_per_cm2": {"Pa": 1.81, "Ta": 1.81}, "method": "Learned potentials made this structure. NEP89 quenched the two films, and PET-MAD relaxed them, and then, with every mass set to 25 u, melted the middle of the stack at 5000 K, held it at 3200 K for 4.5 ps, cooled it to 1400 K in 9 ps and then to 100 K, and relaxed it. r²SCAN at 500 eV (PAW, Γ point, dipole correction) then relaxed it for up to 12 steps, towards 0.12 eV/Å. Atoms tagged 0 stayed where the potentials put them, and those tagged 2 moved as one body. The undoped stacks' and crystalline oxides' values were calculated beforehand in the DFT code, with the same PAW files. A threshold shift is the vacuum step of a blank, which is the same stack with a layer of HfO₂, less this stack's. The blank's layer has as many cations as this one. What HSE06 adds to the blank is taken from a blank with eight. No cell was tested for whether bonds still join the silica to the hafnia.", "check_against_measurements": "At this dose the method failed its check. With La, Al and Y, mean shifts from the blank were 0.165 V off, where predicting no shift gives 0.166, though the three came out in the measured order. From the stack with no layer, which wasn't the check's zero, they were 0.05 V off. The measured values were interpolated or scaled from other doses, and the other elements and quantities are unchecked at this one. No measured shift was compared for Pa. Measured with Ta alone, in other stacks: about +0.1 V from a cap of unknown dose (Sato et al., VLSI Symposium 2008).", "limits": "There is no silicon channel, gate metal or fixed charge, and the layer was put at the interface by hand. The potentials have no explicit long-range electrostatics. PET-MAD's energies favour large dipoles more than r²SCAN's do, so it probably exaggerates differences between layers. The slab's free faces can set its gap. The melt's height is fixed by an assumed volume for each oxide, which the added thickness mostly repeats.", "note": "This is one small glass. Its step scatters from glass to glass by 0.6 to 1.2 V, depending on the layer, so only the mean of many is a prediction. A state's shares are as the DFT code divides it among the atoms, and another division would give other shares.", "zero_of_the_shifts": "The blank only adds HfO₂ to HfO₂, which should shift nothing, yet its vacuum step lies 0.21 ± 0.05 V from that of the stack with no layer, for an unknown cause. So the zero of these shifts is unsure by about that much, and those from the blank were mostly more negative than the measured ones.", "threshold_shift_of_all_cells_V": {"mean": -0.216, "standard_error": 0.064, "cells": 125, "mean_from_the_stack_with_no_layer": -0.003}, "r2SCAN": {"vacuum_step_hafnia_less_silica_eV": -1.556, "slab_gap_eV": 2.895, "highest_filled_state_shares": {"O": 0.95, "Si": 0.0, "Hf": 0.04, "Ta": 0.0, "Pa": 0.01}, "lowest_empty_state_shares": {"O": 0.12, "Si": 0.0, "Hf": 0.01, "Ta": 0.0, "Pa": 0.87}, "threshold_shift_V": 1.043, "largest_force_left_eV_per_angstrom": 0.924, "dopants": {"Pa": {"effective_coordination_number": 5.17, "oxygen_bond_angstrom": 2.161, "share_of_its_oxygens_on_Si": 0.18, "share_of_its_oxygens_on_Hf": 0.64}, "Ta": {"effective_coordination_number": 4.66, "oxygen_bond_angstrom": 1.92, "share_of_its_oxygens_on_Si": 0.3, "share_of_its_oxygens_on_Hf": 0.5}}, "Si_O_Si_bridges": 44, "oxygens_on_one_Si": 8, "O_O_bonds": 0}, "structure_from_the_learned_potentials": {"cell_angstrom": [10.5, 10.5, 28.0], "elements": "O O O Si O O Si O O Si Si Si O O Si Si O Si O Si O Si Si Si O O Si O Si O O O Si Si O O Si O O Si O O Si O O O O O O O O O O Si O Si Si O O Si O O O O O O O O Si O O O O Hf Hf O O O O O O O O Hf Hf O O Hf O O O Hf O O O O Hf Hf O O O O Hf O Hf O O O Hf O Hf Hf O O O O O Hf Hf Hf O O O Hf Hf O O Hf O Hf O O O Hf O Hf O O O O Hf O Hf O Ta O O O O O O O Ta O Pa O O Pa", "tags": "01101111001111000100001000001101110101111011110100001100111001111000101021211221222121121211111111222211122221221211122112212211122222112112221111111111111111", "positions_angstrom": [[9.99, 1.163, 5.271], [7.17, 1.175, 10.823], [1.392, 0.166, 13.939], [6.334, 0.602, 7.061], [10.244, 8.483, 9.221], [4.729, 2.256, 16.246], [4.405, 2.832, 14.771], [0.693, 9.842, 11.054], [8.33, 4.993, 7.764], [7.31, 4.896, 9.028], [0.315, 1.84, 9.183], [4.42, 8.713, 9.795], [8.291, 9.397, 10.569], [7.91, 7.334, 17.222], [10.016, 8.405, 7.652], [2.273, 7.023, 6.881], [2.165, 5.665, 5.983], [6.497, 6.23, 11.8], [5.89, 4.426, 8.347], [10.462, 2.546, 6.06], [2.137, 4.033, 8.052], [7.879, 7.685, 5.838], [4.339, 4.155, 11.189], [8.198, 4.75, 6.147], [9.816, 9.944, 7.151], [5.176, 10.099, 6.509], [4.969, 8.501, 6.731], [7.59, 0.715, 6.043], [7.025, 2.746, 11.012], [6.986, 6.056, 10.197], [8.616, 7.689, 7.275], [5.406, 2.974, 10.965], [1.314, 3.917, 11.39], [9.829, 9.748, 10.16], [2.608, 6.528, 8.406], [7.792, 3.57, 9.83], [9.007, 10.452, 5.826], [2.91, 3.594, 11.749], [3.922, 4.876, 9.817], [7.027, 10.303, 10.041], [2.776, 0.676, 11.687], [3.49, 7.952, 6.287], [4.434, 8.085, 12.663], [6.044, 7.701, 12.478], [9.664, 0.755, 9.567], [3.684, 1.624, 13.947], [8.546, 9.016, 5.074], [0.462, 2.888, 10.43], [6.987, 0.029, 8.426], [0.841, 7.789, 6.93], [8.214, 6.169, 5.304], [1.482, 3.083, 5.7], [5.624, 9.603, 10.422], [2.897, 0.361, 13.284], [6.249, 7.796, 5.993], [5.566, 3.624, 6.948], [2.48, 5.155, 9.192], [6.761, 5.856, 15.375], [1.726, 1.052, 9.241], [2.477, 4.132, 6.468], [10.492, 2.224, 7.643], [5.856, 3.31, 14.247], [3.89, 9.512, 13.257], [3.048, 9.522, 9.559], [5.177, 5.283, 12.031], [5.664, 2.043, 7.261], [4.088, 3.887, 6.32], [4.992, 8.235, 8.32], [2.074, 10.494, 10.415], [6.736, 4.058, 5.9], [1.395, 5.217, 10.387], [9.41, 3.754, 5.717], [3.584, 0.326, 20.912], [8.852, 0.405, 18.674], [2.171, 5.582, 21.397], [7.683, 5.847, 12.831], [2.252, 2.065, 19.282], [8.792, 2.084, 22.876], [8.794, 9.08, 22.878], [2.369, 3.598, 17.251], [1.056, 0.333, 21.112], [6.307, 3.834, 21.112], [0.734, 9.083, 22.924], [6.446, 5.645, 17.362], [10.088, 0.332, 22.504], [9.22, 5.458, 14.833], [7.64, 9.121, 19.241], [2.172, 9.082, 21.397], [9.21, 2.584, 14.517], [8.793, 5.584, 22.879], [7.551, 3.765, 17.092], [8.882, 3.716, 18.662], [10.08, 1.998, 18.934], [1.154, 2.245, 15.398], [10.245, 3.837, 17.177], [1.895, 0.184, 17.377], [3.617, 7.299, 18.569], [6.154, 2.259, 17.624], [8.835, 7.327, 20.919], [3.542, 9.08, 22.87], [8.836, 0.328, 20.921], [0.734, 2.083, 22.925], [0.92, 8.655, 17.166], [2.442, 8.908, 19.26], [7.629, 4.143, 14.047], [6.308, 0.335, 21.111], [3.583, 3.83, 20.914], [1.055, 3.832, 21.109], [4.836, 7.332, 22.499], [0.62, 4.131, 12.816], [7.424, 9.083, 21.405], [2.17, 2.083, 21.396], [4.629, 9.575, 17.866], [5.982, 2.083, 22.925], [5.462, 4.154, 18.376], [7.595, 2.17, 19.255], [1.468, 6.021, 15.223], [4.835, 0.331, 22.497], [10.088, 3.832, 22.503], [1.045, 2.1, 17.482], [9.003, 10.073, 14.087], [1.057, 7.332, 21.111], [6.309, 7.334, 21.114], [3.548, 3.733, 18.777], [4.836, 3.832, 22.498], [5.982, 5.582, 22.926], [8.003, 5.567, 19.125], [6.457, 9.008, 17.494], [2.78, 5.599, 19.252], [7.422, 2.084, 21.404], [3.541, 2.08, 22.867], [3.542, 5.584, 22.869], [0.735, 5.581, 22.923], [10.088, 7.332, 22.503], [0.282, 6.968, 18.092], [9.099, 7.454, 18.864], [3.585, 7.328, 20.912], [4.372, 5.865, 16.866], [7.206, 0.443, 17.397], [8.833, 3.831, 20.921], [7.423, 5.583, 21.406], [5.982, 9.085, 22.925], [3.342, 0.252, 18.78], [5.639, 7.275, 18.425], [10.121, 0.818, 14.727], [6.705, 8.763, 15.497], [10.066, 8.268, 15.734], [4.708, 1.793, 18.884], [3.487, 4.238, 14.759], [7.733, 3.212, 12.353], [2.689, 7.695, 16.761], [3.976, 7.79, 11.101], [3.298, 6.078, 15.323], [3.864, 7.055, 13.825], [8.235, 7.545, 14.914], [10.087, 9.317, 18.628], [9.919, 0.668, 16.616], [0.399, 4.148, 14.995]]}, "structure_after_r2SCAN": {"cell_angstrom": [10.5, 10.5, 28.0], "elements": "O O O Si O O Si O O Si Si Si O O Si Si O Si O Si O Si Si Si O O Si O Si O O O Si Si O O Si O O Si O O Si O O O O O O O O O O Si O Si Si O O Si O O O O O O O O Si O O O O Hf Hf O O O O O O O O Hf Hf O O Hf O O O Hf O O O O Hf Hf O O O O Hf O Hf O O O Hf O Hf Hf O O O O O Hf Hf Hf O O O Hf Hf O O Hf O Hf O O O Hf O Hf O O O O Hf O Hf O Ta O O O O O O O Ta O Pa O O Pa", "tags": "01101111001111000100001000001101110101111011110100001100111001111000101021211221222121121211111111222211122221221211122112212211122222112112221111111111111111", "positions_angstrom": [[9.99, 1.163, 5.271], [7.215, 1.091, 10.908], [1.552, -0.532, 13.744], [6.334, 0.602, 7.061], [10.233, 8.461, 9.22], [4.7, 1.632, 16.323], [4.728, 2.067, 14.744], [0.584, 9.805, 11.092], [8.33, 4.993, 7.764], [7.31, 4.896, 9.028], [0.339, 1.717, 9.13], [4.402, 8.598, 9.788], [8.212, 9.32, 10.515], [8.348, 6.515, 16.763], [10.016, 8.405, 7.652], [2.273, 7.023, 6.881], [2.165, 5.665, 5.983], [6.756, 6.067, 11.802], [5.89, 4.426, 8.347], [10.462, 2.546, 6.06], [2.137, 4.033, 8.052], [7.879, 7.685, 5.838], [4.428, 4.071, 11.113], [8.198, 4.75, 6.147], [9.816, 9.944, 7.151], [5.176, 10.099, 6.509], [4.969, 8.501, 6.731], [7.59, 0.715, 6.043], [6.981, 2.673, 10.924], [7.184, 6.029, 10.193], [8.616, 7.689, 7.275], [5.36, 2.805, 10.787], [1.411, 3.782, 11.316], [9.749, 9.706, 10.15], [2.608, 6.528, 8.406], [7.754, 3.489, 9.755], [9.007, 10.452, 5.826], [3.004, 3.518, 11.706], [3.946, 4.9, 9.823], [6.953, 10.268, 10.039], [2.834, 0.41, 11.63], [3.49, 7.952, 6.287], [4.596, 7.687, 12.519], [6.204, 7.532, 12.313], [9.629, 0.712, 9.548], [3.829, 1.008, 13.931], [8.546, 9.016, 5.074], [0.597, 2.761, 10.343], [6.987, 0.029, 8.426], [0.841, 7.789, 6.93], [8.214, 6.169, 5.304], [1.482, 3.083, 5.7], [5.514, 9.623, 10.409], [3.023, -0.142, 13.147], [6.249, 7.796, 5.993], [5.566, 3.624, 6.948], [2.501, 5.149, 9.189], [6.693, 4.776, 15.128], [1.696, 0.825, 9.172], [2.477, 4.132, 6.468], [10.492, 2.224, 7.643], [6.36, 1.961, 14.478], [4.013, 9.065, 13.114], [2.916, 9.22, 9.602], [5.456, 5.054, 11.943], [5.664, 2.043, 7.261], [4.088, 3.887, 6.32], [4.992, 8.235, 8.32], [2.009, 10.299, 10.386], [6.736, 4.058, 5.9], [1.423, 5.146, 10.401], [9.41, 3.754, 5.717], [4.032, -0.561, 20.501], [9.25, -0.453, 18.29], [2.619, 4.696, 20.986], [7.997, 5.876, 12.832], [2.71, 1.247, 18.814], [9.24, 1.197, 22.465], [9.242, 8.193, 22.466], [2.52, 2.918, 16.844], [1.504, -0.554, 20.7], [6.755, 2.947, 20.701], [1.182, 8.197, 22.512], [6.785, 4.768, 17.09], [10.536, -0.555, 22.093], [9.418, 4.694, 14.769], [8.068, 8.248, 18.831], [2.62, 8.195, 20.986], [9.418, 1.843, 14.201], [9.241, 4.697, 22.468], [7.921, 2.891, 16.687], [9.218, 2.845, 18.333], [10.474, 1.145, 18.612], [1.323, 1.547, 15.047], [10.544, 3.031, 16.901], [2.28, -0.632, 16.98], [4.019, 6.377, 18.272], [6.536, 1.377, 17.261], [9.283, 6.44, 20.508], [3.99, 8.193, 22.459], [9.284, -0.559, 20.509], [1.182, 1.196, 22.513], [1.435, 7.855, 16.848], [2.866, 8.062, 18.844], [7.81, 3.343, 14.202], [6.756, -0.552, 20.7], [4.03, 2.943, 20.502], [1.502, 2.946, 20.698], [5.283, 6.446, 22.087], [0.667, 3.811, 12.728], [7.872, 8.197, 20.993], [2.618, 1.197, 20.985], [5.038, 8.79, 17.387], [6.43, 1.196, 22.514], [5.95, 3.271, 18.122], [7.972, 1.28, 18.85], [1.996, 5.209, 14.896], [5.283, -0.555, 22.086], [10.536, 2.945, 22.092], [1.402, 1.287, 17.139], [9.262, 9.289, 13.831], [1.505, 6.445, 20.699], [6.757, 6.447, 20.702], [3.948, 2.916, 18.224], [5.283, 2.945, 22.086], [6.43, 4.695, 22.514], [8.398, 4.728, 18.733], [6.846, 8.156, 17.092], [3.125, 4.702, 18.907], [7.87, 1.197, 20.992], [3.988, 1.194, 22.456], [3.99, 4.697, 22.457], [1.183, 4.694, 22.512], [10.536, 6.445, 22.092], [0.733, 6.132, 17.696], [9.517, 6.602, 18.417], [4.032, 6.441, 20.501], [4.638, 4.877, 16.767], [7.59, -0.414, 17.003], [9.281, 2.944, 20.509], [7.871, 4.696, 20.994], [6.43, 8.198, 22.514], [3.799, -0.566, 18.367], [6.03, 6.455, 18.058], [10.344, 0.162, 14.452], [7.085, 7.911, 15.117], [10.629, 7.542, 15.354], [5.214, 0.881, 18.616], [4.171, 3.596, 14.453], [7.553, 3.316, 12.272], [3.207, 6.869, 16.428], [4.108, 7.479, 10.962], [3.795, 5.395, 15.066], [4.141, 6.571, 13.634], [8.788, 7.018, 14.476], [10.504, 8.473, 18.203], [10.201, -0.06, 16.317], [0.67, 3.54, 14.86]]}, "run_times": ["melt and quench of 2 cells with the learned potential PET-MAD, 64 runs (158 atoms): 1,996 to 6,061 s each on 4 vCPUs (AMD EPYC, Intel Xeon).", "r²SCAN relaxation, 128 runs (158 atoms): 222 to 3,724 s each on 16 vCPUs (AMD EPYC, Intel Xeon).", "HSE06 single point, 4 runs (158 atoms): 370 to 707 s each on 16 vCPUs (AMD EPYC, Intel Xeon)."]}